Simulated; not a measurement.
{"material": "amorphous Hf₅₉Al₃₄Ti₇ oxide", "nominal_atomic_percent": {"Al": 12.01, "Hf": 20.85, "O": 64.66, "Ti": 2.47}, "how_its_cells_were_made": "The learned potential PET-MAD-S 1.6 cooled 6 melts of about 100 atoms (starting temperature 4100 to 4400 K) at 90 to 98 K/ps, with its pressure corrected to DFT's, to 45% of their starting temperature, and then to 300 K in a few ps. VASP, in r²SCAN+rVV10 without spin, then relaxed each glass's atoms and volume at 0 K. Springs kept the hot anions from pairing. So fast a quench leaves more disorder than a real glass has, and the composition may really crystallise or unmix.", "cell": "Number 5 of 6. One cell's values scatter about the glass's.", "atoms_in_the_cell": {"Al": 12, "Hf": 21, "O": 64, "Ti": 2}, "structure": {"method": "A learned potential's quench, last relaxed in r²SCAN+rVV10 by our DFT code.", "cubic_cell_side_angstrom": 10.549, "positions_angstrom": {"Al": [[7.65, 6.61, 0.55], [5.88, 8.61, 5.91], [5.07, 8.2, 1.99], [10.09, 1.81, 3.6], [3.18, 8.41, 7.73], [3.44, 7.85, 4.18], [0.17, 7.16, 1.52], [7.89, 7.3, 8.02], [6.06, 4.11, 2.01], [3.28, 5.83, 1.17], [9.19, 3.34, 10.44], [7.46, 1.71, 1.18]], "Hf": [[1.22, 5.04, 4.13], [0.54, 8.67, 7.5], [7.08, 1.02, 5.51], [6.88, 2.8, 8.39], [0.68, 1.05, 0.72], [2.94, 3.05, 2.26], [8.55, 7.85, 4.9], [4.26, 3.13, 5.55], [8.6, 10.4, 8.84], [4.56, 0.91, 0.63], [7.01, 5.18, 5.26], [3.43, 6.0, 6.64], [8.97, 4.67, 2.65], [4.18, 0.64, 7.64], [2.54, 8.6, 0.43], [5.55, 8.09, 9.5], [9.69, 4.48, 7.22], [1.2, 1.25, 6.78], [0.45, 9.59, 3.77], [8.44, 9.41, 1.38], [4.05, 0.18, 4.28]], "O": [[0.54, 0.81, 4.8], [5.44, 2.21, 6.95], [3.81, 1.12, 2.55], [10.46, 0.08, 7.82], [0.36, 5.24, 5.84], [7.67, 1.02, 7.48], [4.24, 7.08, 0.2], [6.58, 7.19, 5.09], [6.51, 8.29, 7.57], [1.82, 8.56, 9.18], [4.43, 4.65, 1.96], [7.33, 5.07, 1.25], [0.34, 2.77, 10.24], [5.03, 5.0, 5.58], [1.89, 7.25, 7.06], [2.31, 9.89, 7.04], [4.14, 7.97, 5.9], [7.11, 6.66, 9.45], [9.22, 8.43, 8.25], [4.57, 9.4, 0.75], [7.98, 1.79, 9.98], [2.75, 3.57, 4.24], [4.95, 8.99, 3.61], [3.51, 7.33, 2.41], [5.91, 2.5, 1.28], [3.33, 2.49, 0.31], [1.19, 2.03, 2.36], [0.02, 2.75, 7.0], [8.45, 6.29, 6.71], [8.48, 5.99, 4.09], [9.99, 0.34, 2.41], [3.26, 4.06, 7.21], [2.66, 1.81, 8.28], [7.47, 9.55, 5.34], [9.7, 10.37, 0.01], [9.17, 7.49, 0.76], [0.04, 6.17, 2.94], [7.01, 0.15, 1.74], [6.7, 7.82, 1.47], [9.86, 4.9, 0.72], [2.43, 9.36, 4.12], [2.38, 0.09, 0.39], [6.96, 4.09, 3.55], [3.12, 1.37, 5.75], [1.52, 6.66, 0.48], [5.2, 10.31, 6.01], [8.49, 1.56, 4.37], [10.22, 3.59, 3.75], [5.42, 1.82, 4.43], [0.3, 5.25, 8.73], [10.39, 8.6, 5.5], [4.31, 9.45, 8.64], [2.84, 4.8, 9.97], [7.28, 9.38, 9.95], [8.78, 2.76, 1.62], [5.23, 1.31, 9.3], [5.35, 3.93, 9.09], [1.93, 4.7, 1.88], [4.24, 6.95, 8.19], [8.48, 4.0, 8.96], [9.13, 8.64, 3.19], [0.97, 8.72, 1.86], [2.67, 6.32, 4.67], [7.67, 3.73, 6.56]], "Ti": [[3.65, 3.41, 9.09], [0.96, 4.88, 10.29]]}}, "density": {"method": "The volume that VASP's r²SCAN+rVV10 gave after the learned potential's quench.", "known_error": "It was 4% from the measured density (root mean square) in 45 oxide glasses and dense films.", "g_per_cm3": 7.34}, "thermal_conductivity": {"method": "Calculated by the harmonic theory of Allen and Feldman, in r²SCAN+rVV10 without spin, by our plane-wave PAW DFT code. That relaxed the cell's atoms again at its volume, to 0.003 eV/Å, and found its force constants by perturbation theory, at 500 eV and Γ. They were interpolated to 4×4×4 wavevectors, with the long-ranged forces of the Born charges. A mode's diffusivity sums its couplings to the others by the heat flux, and we gave that sum's delta function a Gaussian's standard deviation of 1.2 meV, which is four spacings of the lower half of the modes. The modes have Bose–Einstein statistics, and the structure is frozen at every temperature. Anharmonicity, the long free paths of sound waves, any electrons' heat and a film's interfaces are left out.", "known_error": "It usually reads low, and it failed its check on films. For about 55 bulk oxide glasses at room temperature, it gave a median 0.8 of the measured value, and 0.65 to 1.1 for eight in ten. About a quarter of those were measured as diffusivities, which we multiplied by our own heat capacities. For 19 oxide and nitride films the median was 0.8 too, but that range was 0.5 to 1.6, and it predicted the changes between one laboratory's films no better than assuming none. In–Zn and In–Ga–Zn oxides read 0.45 to 0.75, and no oxide of Hf or Zr could be checked. Other temperatures are nearly unchecked, and the cold values can be much lower still, as Si₃N₄'s was at 100 K.", "at_300_k_w_per_m_k": 0.889, "along_x_y_and_z_at_300_k_w_per_m_k": [0.883, 0.898, 0.887], "by_temperature_w_per_m_k": {"100 K": 0.404, "150 K": 0.579, "200 K": 0.714, "250 K": 0.815, "300 K": 0.889, "400 K": 0.985, "500 K": 1.04, "600 K": 1.07}}, "dielectric_response": {"method": "Perturbation theory in r²SCAN+rVV10 by our DFT code, on a shifted 2×2×2 mesh, with the ions' part from the harmonic modes at Γ. One soft mode can dominate that part in a cell.", "known_error": "These weren't themselves checked against measurements. In 356 oxide cells both constants were a median 2% above those of a method in VASP, whose static constant erred by about 25% against measured oxides. That one was 1.6 to 1.8 times too high for five of nine films with much La or Zr, and only 0.4 to 0.6 of the four highest measured constants, those of Nb₂O₅, SrTa₂O₆, LaLuO₃ and a bismuth borate.", "electronic_dielectric_constant": 3.96, "static_dielectric_constant": 16.4, "mean_born_charges_e": {"Al": 2.93, "Hf": 4.95, "O": -2.32, "Ti": 4.84}}, "run_times": ["r²SCAN+rVV10 relaxation, perturbation theory with a field and Allen–Feldman sums in our DFT code (99 atoms): 673 s on 16 vCPUs (AMD EPYC)."]}